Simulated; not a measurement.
{"formula": "Ce4As3", "space_group": "I-43d", "property": "a calculation that gave no result", "of": {"calculation": "magnetocrystalline anisotropy", "settings": {"functional": "r2SCAN", "self-consistent": false}}, "method": {"name": "magnetocrystalline anisotropy, for the crystal as relaxed in r²SCAN+rVV10", "program": "dft"}, "notes": ["The remaining notes are on the crystal's structure and ground state.", "r²SCAN leaves the 4f electron of trivalent Ce at the Fermi level, which can make an insulator a metal. A partly filled 4f shell has several states in r²SCAN, and a calculation can end in one that is up to 0.1 eV per atom above the lowest.", "r²SCAN+rVV10 can give a metal moments that are too large, or that the real one lacks, and can choose the wrong order."], "caution": "The crystal's structure or ground state is in some doubt; see the notes after the results.", "structure": {"cell": {"a": 9.064}, "sites": [["Ce", "16c", 0.0688, 0.0688, 0.0688], ["As", "12a", 0.375, 0, 0.25]], "relaxed_in": "r²SCAN+rVV10", "starting_structure": "a calculated one from the Materials Project"}, "ground_state": {"method": "r²SCAN+rVV10", "program": "dft", "energy_above_hull_meV_per_atom": 19, "magnetic_order": "ferromagnetic", "kind_of_order_is_decided_in_this_method": false}, "notes_on_the_results": {"notes": ["No orbital moments are given, since the spins' response to spin–orbit coupling could not be solved. By its cubic symmetry the crystal has no anisotropy of second order.", "The remaining notes are on the crystal's structure and ground state.", "The magnetic order is undecided, since the states that were compared may fill their orbitals differently."]}, "run_times": {"this_calculation": ["r²SCAN single point with force-theorem magnetic anisotropy, stopped by an error (14 atoms, 5×5×5 k-mesh, spin-polarised): 3.1 min on 16 vCPUs (AMD EPYC)."]}}